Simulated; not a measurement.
{"formula": "Ca3Au4Al7", "space_group": "C2/m", "property": "Mössbauer parameters", "of": {"nucleus": "197Au"}, "method": {"name": "r²SCAN", "program": "dft", "known_error": "Those of linear gold(I) were 11 to 38% too small, and those of square-planar gold(III) up to 1.9 mm/s off, most of all where the measured one is near zero."}, "notes": ["Spin–orbit coupling is left out, which can move the gradients at and beside Au. In our tests it moved some heavy elements' by next to nothing, and Bi's in Bi₂Se₃ by over half.", "The line was fitted to shifts from −1.47 to +2.45 mm/s, so one outside that range may be further off."], "values": {"sites": {"Au1": {"isomer_shift_mm_per_s": null, "quadrupole_splitting_mm_per_s": -1.62, "Vzz_1e21_V_per_m2": -14.3, "asymmetry": 0.68, "Vzz_axis": "along b"}, "Au2": {"isomer_shift_mm_per_s": null, "quadrupole_splitting_mm_per_s": 1.33, "Vzz_1e21_V_per_m2": 12.2, "asymmetry": 0.44, "Vzz_axis": "towards a neighbouring Al"}}}, "structure": {"cell": {"a": 15.944, "b": 4.334, "c": 9.66, "beta": 125.3}, "sites": [["Ca", "2a", 0, 0, 0], ["Ca", "4i", 0.3051, 0, 0.3047], ["Au", "4i", 0.1211, 0, 0.8425], ["Au", "4i", 0.3397, 0, 0.7179], ["Al", "2c", 0, 0, 0.5], ["Al", "4i", 0.1485, 0, 0.4197], ["Al", "4i", 0.3222, 0, 0.9748], ["Al", "4i", 0.4969, 0, 0.701]], "relaxed_in": "r²SCAN", "starting_structure": "a calculated one from the Alexandria database"}, "ground_state": {"method": "r²SCAN", "program": "dft", "energy_above_hull_meV_per_atom": 16, "magnetic_order": "none"}, "notes_on_the_results": {"notes": ["The parameters are for atoms at rest. Velocities are for the γ ray of 77.3 keV. The splitting has the sign of eQVzz, for the ground level's tabulated quadrupole moment Q of +547 mb (Stone, IAEA, INDC(NDS)-0833, 2021). A site's number counts its element's sites in the structure's order.", "At Au1 the isomer shift comes out as +5.12 mm/s.", "At Au2 the isomer shift comes out as +5.36 mm/s.", "By Löwdin's projections in the DFT code, Au1's d orbitals hold 9.56 electrons, and dxy + dx²−y² − (dxz + dyz)/2 − dz² is +0.04, with z along the axis of Vzz; Au2's d orbitals hold 9.56 electrons, and dxy + dx²−y² − (dxz + dyz)/2 − dz² is −0.03, with z along the axis of Vzz. These counts move charge from anions to cations, so they compare only between sites with like neighbours, and to about 0.03 electron. A positive imbalance makes Vzz more positive, but uneven p orbitals, which aren't counted, often outweigh it.", "The isomer shift is against a source in Pt, from the density at the nucleus by a straight line that is fitted to the measured shifts of 12 sites. It misses those by nearly a fifth of their range, so the shift isn't given as a value."]}, "run_times": {"this_property": ["r²SCAN single point with electric field gradients (14 atoms, 675 k-points): 1.7 min on 4 vCPUs (Intel Xeon).", "r²SCAN single point with electric field gradients on a coarser k-mesh as a check (14 atoms, 375 k-points): 40 s on 4 vCPUs (Intel Xeon).", "r²SCAN single point (14 atoms, 375 k-points): 14 s on 16 vCPUs (AMD EPYC).", "Together these used 13 vCPU-minutes."]}}